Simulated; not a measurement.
{"material": "amorphous Zn₆₇W₂₀Ge₁₃ oxide", "nominal_atomic_percent": {"Ge": 5.14, "O": 60.47, "W": 7.91, "Zn": 26.48}, "how_its_cells_were_made": "The learned potential PET-MAD-S 1.6 cooled 6 melts of about 100 atoms (starting temperature 2500 to 4200 K) at 55 to 93 K/ps, with its pressure corrected to DFT's, to 45% of their starting temperature, and then to 300 K in a few ps. VASP, in r²SCAN+rVV10 without spin, then relaxed each glass's atoms and volume at 0 K. Springs kept the hot anions from pairing. So fast a quench leaves more disorder than a real glass has, and the composition may really crystallise or unmix.", "cell": "Number 2 of 6. One cell's values scatter about the glass's.", "atoms_in_the_cell": {"Ge": 5, "O": 61, "W": 8, "Zn": 27}, "structure": {"method": "A learned potential's quench, last relaxed in r²SCAN+rVV10 by our DFT code.", "cubic_cell_side_angstrom": 10.87, "positions_angstrom": {"Ge": [[6.05, 8.4, 3.6], [1.73, 2.99, 2.78], [7.8, 8.36, 9.4], [3.77, 6.59, 6.55], [5.82, 0.09, 5.02]], "O": [[3.61, 5.19, 0.79], [2.18, 0.03, 8.12], [9.15, 7.28, 9.11], [5.77, 6.7, 3.83], [7.85, 4.7, 3.68], [6.38, 7.38, 9.58], [7.03, 0.71, 6.19], [7.46, 2.32, 8.76], [1.51, 4.72, 2.77], [1.07, 1.63, 6.39], [10.3, 8.89, 1.95], [9.61, 3.14, 2.03], [7.4, 8.81, 2.6], [5.53, 6.44, 6.68], [10.75, 4.98, 4.83], [1.37, 8.16, 8.69], [8.28, 9.12, 0.08], [2.89, 0.11, 0.03], [9.55, 3.69, 7.11], [0.42, 2.1, 9.1], [5.98, 1.34, 3.79], [8.37, 6.11, 6.01], [0.74, 5.73, 10.31], [5.42, 4.16, 9.19], [1.97, 9.54, 2.43], [7.65, 9.64, 8.23], [2.96, 2.55, 9.41], [10.82, 0.76, 1.53], [3.08, 5.37, 5.45], [1.47, 4.17, 7.7], [7.08, 4.13, 1.08], [0.58, 2.05, 3.69], [9.24, 3.83, 9.91], [10.03, 10.57, 3.92], [9.18, 6.03, 1.31], [0.64, 10.2, 10.13], [5.96, 3.68, 5.85], [4.61, 9.38, 3.22], [9.4, 1.12, 7.51], [10.2, 9.38, 6.56], [4.93, 4.37, 3.08], [4.15, 0.05, 5.59], [1.57, 10.22, 4.84], [1.89, 2.84, 1.04], [3.07, 8.1, 6.12], [9.13, 0.98, 10.34], [3.21, 2.43, 3.68], [5.16, 2.31, 0.58], [8.96, 2.11, 4.47], [3.16, 6.86, 2.98], [5.46, 7.11, 1.29], [4.03, 9.3, 8.89], [3.5, 6.19, 8.24], [6.46, 9.31, 5.08], [8.18, 0.77, 2.12], [5.41, 10.1, 0.46], [2.94, 8.35, 0.09], [5.1, 1.09, 8.46], [0.63, 7.67, 4.13], [0.08, 6.32, 7.33], [3.49, 2.63, 6.72]], "W": [[2.03, 2.54, 7.87], [2.27, 9.42, 9.64], [9.9, 5.28, 6.33], [8.47, 4.52, 2.06], [0.54, 9.26, 3.39], [4.47, 5.97, 2.24], [9.38, 2.17, 9.08], [9.71, 1.23, 2.9]], "Zn": [[8.69, 7.85, 1.63], [6.88, 0.51, 8.28], [4.98, 8.34, 10.49], [7.04, 10.3, 1.33], [10.15, 2.13, 5.96], [7.18, 2.5, 5.01], [5.5, 5.96, 8.59], [8.58, 10.32, 6.55], [4.99, 2.43, 2.48], [0.86, 10.45, 6.77], [4.04, 10.62, 7.5], [4.61, 0.78, 10.33], [1.57, 4.95, 0.86], [9.96, 10.17, 0.32], [1.32, 1.28, 10.87], [4.12, 3.78, 5.04], [3.31, 9.19, 4.65], [2.38, 1.15, 4.92], [3.68, 9.79, 1.49], [1.7, 6.07, 8.74], [4.02, 3.68, 10.55], [5.37, 2.93, 7.64], [10.44, 8.13, 7.91], [9.76, 5.67, 10.04], [1.67, 5.98, 4.25], [6.58, 5.56, 5.3], [6.67, 3.14, 10.32]]}}, "density": {"method": "The volume that VASP's r²SCAN+rVV10 gave after the learned potential's quench.", "known_error": "It was 4% from the measured density (root mean square) in 45 oxide glasses and dense films.", "g_per_cm3": 5.91}, "thermal_conductivity": {"method": "Calculated by the harmonic theory of Allen and Feldman, in r²SCAN+rVV10 without spin, by our plane-wave PAW DFT code. That relaxed the cell's atoms again at its volume, to 0.003 eV/Å, and found its force constants by perturbation theory, at 500 eV and Γ. They were interpolated to 4×4×4 wavevectors, with the long-ranged forces of the Born charges. A mode's diffusivity sums its couplings to the others by the heat flux, and we gave that sum's delta function a Gaussian's standard deviation of 0.95 meV, which is four spacings of the lower half of the modes. The modes have Bose–Einstein statistics, and the structure is frozen at every temperature. Anharmonicity, the long free paths of sound waves, any electrons' heat and a film's interfaces are left out.", "known_error": "It usually reads low, and it failed its check on films. For about 55 bulk oxide glasses at room temperature, it gave a median 0.8 of the measured value, and 0.65 to 1.1 for eight in ten. About a quarter of those were measured as diffusivities, which we multiplied by our own heat capacities. For 19 oxide and nitride films the median was 0.8 too, but that range was 0.5 to 1.6, and it predicted the changes between one laboratory's films no better than assuming none. In–Zn and In–Ga–Zn oxides read 0.45 to 0.75, and no oxide of Hf or Zr could be checked. Other temperatures are nearly unchecked, and the cold values can be much lower still, as Si₃N₄'s was at 100 K.", "at_300_k_w_per_m_k": 0.656, "along_x_y_and_z_at_300_k_w_per_m_k": [0.668, 0.649, 0.65], "by_temperature_w_per_m_k": {"100 K": 0.407, "150 K": 0.512, "200 K": 0.579, "250 K": 0.624, "300 K": 0.656, "400 K": 0.697, "500 K": 0.72, "600 K": 0.734}}, "dielectric_response": {"method": "Perturbation theory in r²SCAN+rVV10 by our DFT code, on a shifted 2×2×2 mesh, with the ions' part from the harmonic modes at Γ. One soft mode can dominate that part in a cell.", "known_error": "These weren't themselves checked against measurements. In 356 oxide cells both constants were a median 2% above those of a method in VASP, whose static constant erred by about 25% against measured oxides. That one was 1.6 to 1.8 times too high for five of nine films with much La or Zr, and only 0.4 to 0.6 of the four highest measured constants, those of Nb₂O₅, SrTa₂O₆, LaLuO₃ and a bismuth borate.", "electronic_dielectric_constant": 3.88, "static_dielectric_constant": 14.9, "mean_born_charges_e": {"Ge": 3.28, "O": -1.97, "W": 5.39, "Zn": 2.25}}, "run_times": ["r²SCAN+rVV10 relaxation, perturbation theory with a field and Allen–Feldman sums in our DFT code (101 atoms): 594 s on 16 vCPUs (AMD EPYC)."]}